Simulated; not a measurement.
{"formula": "Ba3Si5", "space_group": "Cmcm", "property": "relaxed structure and formation energy", "method": {"name": "r²SCAN", "program": "dft", "known_error": "On alloys and other crystals with few anions or none in our tests, it missed measured formation enthalpies by 0.05 eV per atom and volumes by 1.5% on average. Its competing phases and elements may have used any of our builds. Put on one zero, their energies agreed within 0.13 meV per atom in nine of ten, but about one magnetic run in fifty ended in another state."}, "notes": ["A learned potential took the relaxation's first steps, and DFT finished it. No distortion of lower symmetry was looked for, except any that an order of spins or orbitals brings, so the crystal may be unstable against one.", "The hull is built from a list of measured and predicted phases of these elements, in the same method. Most of those were relaxed by a learned potential and then loosely by DFT, which in a few left the potential's cell as it was.", "The states at the Fermi level are averaged over about 0.1 eV.", "A label such as Ba1 counts that element's sites, in the structure's order.", "The formation energy is relative to bcc Ba and diamond Si.", "Our list of phases has no other structure of this formula, so none was compared."], "structure": {"cell": {"a": 10.197, "b": 8.612, "c": 10.22}, "sites": [["Ba", "4c", 0, 0.1592, 0.25], ["Ba", "8e", 0.2881, 0, 0], ["Si", "4c", 0, 0.5832, 0.25], ["Si", "8f", 0, 0.2077, 0.5816], ["Si", "8g", 0.1711, 0.7838, 0.25]], "relaxed_in": "r²SCAN", "before_relaxation": {"source": "a calculated one, made by putting other elements into a structure from the Materials Project or the Crystallography Open Database and relaxing it with the learned potential PET-OMat", "space_group": "Cmcm", "cell": {"a": 10.362, "b": 8.653, "c": 10.144}, "sites": [["Ba", "4c", 0, 0.1548, 0.25], ["Ba", "8e", 0.29, 0, 0], ["Si", "4c", 0, 0.5841, 0.25], ["Si", "8f", 0, 0.2094, 0.5792], ["Si", "8g", 0.1698, 0.7834, 0.25]]}}, "values": {"formation_energy_eV_per_atom": -0.479, "energy_above_hull_meV_per_atom": 2, "cohesive_energy_eV_per_atom": 4.16, "band_gap_eV": 0.0, "states_at_fermi_level_per_eV_per_atom": 0.44, "unenhanced_sommerfeld_coefficient_mJ_per_K2_per_mol_of_atoms": 1.03, "density_g_per_cm3": 4.09, "volume_Å3_per_atom": 28.05, "magnetic_order": "none", "dimensions_of_bonding": 3, "is_polar": false, "nearest_neighbours_Å": {"Si–Si": 2.45, "Ba–Si": 3.38}, "neighbours": {"Ba1": "9 Si at 3.41 to 3.67 Å and 4 Ba at 4.13 Å", "Ba2": "10 Si at 3.38 to 3.56 Å and 2 Ba at 4.13 Å", "Si1": "4 Si (2 at 2.45 and 2 at 2.49 Å) and 5 Ba (4 at 3.42 and 1 at 3.65 Å)", "Si2": "3 Si (2 at 2.45 and 1 at 2.49 Å) and 6 Ba at 3.41 to 3.60 Å [1 more Si at 3.44 Å]", "Si3": "3 Si at 2.45 Å and 6 Ba at 3.38 to 3.67 Å [1 more Si at 3.49 Å]"}, "lowest_mixture_of_other_formulas": [{"formula": "BaSi2", "space_group": "Pnma", "share_of_atoms": 0.562, "formation_energy_eV_per_atom": -0.456, "structure_is_from": "the Materials Project"}, {"formula": "Ba3Si4", "space_group": "P4_2/mnm", "share_of_atoms": 0.438, "formation_energy_eV_per_atom": -0.513, "structure_is_from": "the Materials Project"}], "energy_above_that_mixture_meV_per_atom": 2}, "notes_on_the_results": {"notes": ["The relaxed crystal is itself among the listed phases, one built by analogy with a form of Ba₃Ge₅.", "No lower state came from starting with parallel or opposed spins."]}, "run_times": {"relaxation_and_ground_state": ["The learned potential PET-MAD, first guess at the structure, which DFT may not use (16 atoms): 14 s on 4 vCPUs (AMD EPYC).", "r²SCAN single point, 2 runs (16 atoms): 9 s (72 k-points, light settings) and 18 s (32 k-points, spin-polarised) on 4 vCPUs (AMD EPYC).", "r²SCAN single point, 8 runs: from 8 s (16 atoms, 192 k-points) to 15 s (32 atoms, 36 k-points, spin-polarised, light settings) on 16 vCPUs (AMD EPYC), summing to 83 s.", "r²SCAN relaxation (16 atoms, 96 k-points, 5 steps): 12 s on 16 vCPUs (AMD EPYC).", "r²SCAN single point with band energies (16 atoms, 108 k-points, bands at 109 k-points): 20 s on 16 vCPUs (AMD EPYC).", "Together these used 33 vCPU-minutes."]}}